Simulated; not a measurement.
{"film": "amorphous In–Ga–Zn oxide (In:Ga:Zn = 5:1:3)", "defect": "one added H", "method": "Plane-wave PAW DFT in VASP 6.6.1, with the potentials In_d, Ga_d_GW, Zn, O and H, at 450 eV, in a periodic amorphous cell of about 72 metal atoms, made self-consistent at the one k-point (¼, ¼, ¼). Each run begins with a rough one in PBEsol, which in a charged cell gives a BRMIX warning, as it starts from neutral atoms. Every run is a single point at a structure that r²SCAN relaxed in our DFT code, in a cell that a learned potential had quenched. A defect's structure is a minimum from a search about one site. It needn't be the lowest there, nor its charge the stable one. The cell has one defect for about 100 O, and a uniform background cancels any charge. Its O are matched to the perfect film's by the least movement, which also names any vacant site, and a distance from the defect is from the nearest of that site and its H. The O K edge is the absorption of X-rays by one O's 1s electron, in the dipole approximation, as the mean of three polarisations. The cell is made self-consistent, without spin, with a whole 1s electron or half of one taken from that O and from the cell, in the meta-GGA r²SCAN or LAK. With that density held, the empty levels are found at four special k-points. A line's energy is its level, plus the cost in total energy of the whole hole in the same functional, plus one constant for each method, which puts crystalline ZnO's highest peak at 537.6 eV, the median of seven published spectra, which span 1.1 eV. Lines are Gaussians, 1 eV wide at half height, and there are no vibrations or excitations of a second electron. Everything is for 528 to 548 eV. The edge is where the cross-section first reaches 0.25 Mb, the mean energy is weighted by it, and a peak is a maximum that stands out by 3% of the highest. An initial-state shift is the depth of r²SCAN's 1s level with no hole, less the mean in the perfect cell. For that, the levels of the half of the atoms that lie furthest from the defect are aligned with the perfect cell's. The O is the hydroxyl's, or at a vacancy the one within 4 Å whose level the vacancy changes most, up or down. It's compared with the O at the same site of the perfect film. A film's spectrum would be the mean over all its O. The initial-state shifts aren't corrected for the charged defect's periodic images or background. In, Ga and Zn count as bonded to O within 2.65, 2.35 and 2.5 Å, and to H within 2.45, 2.2 and 2.25, and H to O within 1.3.", "film's_making": "The film is modelled by 6 cubic, periodic and stoichiometric cells of 168 atoms, with no surface and no hydrogen of their own. A learned potential cooled each from a melt, at 10 K/ps from 1,900 to 700 K, at no pressure. 2 more of this film's cells were dropped for beginning to crystallise. r²SCAN relaxed the cells to zero pressure, though a cube keeps a shear stress of about 1 GPa, and aged them: it put a vacancy (neutral, and +2) or a proton at each O, or a hydride beside each metal atom, relaxed, undid that and relaxed again, and kept any form that was over 0.04 eV lower with no O–O or metal–metal bond. A wider search can still find lower ones. A sputtered or ALD film isn't made so, and its structure may differ.", "known_errors": "At three sites in r²SCAN with a whole hole, a 3×3×3 mesh in place of the four k-points changed the cross-section by 1% on average, and moved the edge and peaks by at most 0.1 eV, though a faint peak can come or go. No larger cell was tried, and no second code has repeated a spectrum.", "lab_check": "Six measured peaks of crystalline β-Ga₂O₃, In₂O₃ and Mg(OH)₂ were compared with our nearest ones. On the scale that we had fixed beforehand, from the highest peaks of ZnO and MgO, r²SCAN's with a whole hole were 1.0 eV off on average, or 30% of the peaks' spacing, which misses our bar of 15%. That matched different peaks of MgO, so after seeing the spectra we set the scale here on ZnO alone. On it the miss is 0.5 eV (15%) with a whole hole in either functional, which is no fresh test. Half a hole does as well on the oxides, but gives no separate first peak in the hydroxide. The heights weren't checked, and we found no measured spectrum of a film like these or of a defect.", "series": "O K edges: added H atoms in amorphous In–Ga–Zn oxide (In:Ga:Zn = 5:1:3)", "cell": {"name": "cell 1, site 110", "atoms_with_no_defect": "In40 Ga8 Zn24 O96", "side_Å": 12.89, "film's_density_g/cm³": 6.31}, "charge": "+1", "hydrogen_is": "a hydroxyl", "atoms_within_4_Å_of_the_defect_or_described_below,_by_their_numbers_in_this_cell,_xyz_in_Å": "H 168: 0.00 0.00 0.00; O 95: 0.51 -0.53 -0.64; O 85: -1.12 0.75 1.47; O 110: -0.45 1.97 -0.92; In 7: 1.51 1.18 -1.72; Zn 52: -1.10 -1.56 -1.74; In 2: -2.34 1.09 -0.33; In 15: 1.99 -1.60 0.56; In 27: 0.44 0.12 2.69; O 87: 2.26 0.24 1.62; O 122: -2.90 -0.86 -0.82; O 167: 0.69 -1.97 2.36; O 115: -1.32 -3.02 -0.04; O 112: -0.97 -0.13 -3.16; In 22: 0.02 3.28 0.67; O 78: 2.01 2.68 -0.16; Ga 47: -2.93 -2.21 0.46; O 161: 2.83 -2.13 -1.23; O 83: 0.43 -2.71 -2.75; O 105: 3.68 0.79 -1.12; O 160: -2.92 -1.64 2.19", "O": "atom 95", "is": "a hydroxyl's O", "neighbours_(and_how_many_O_each_metal_has)": "In at 2.18 Å (6 O), Zn at 2.20 Å (6 O), In at 2.25 Å (6 O); H at 0.978 Å", "from_the_defect_Å": 0.98, "in_the_perfect_film": "Zn at 1.98 Å (6 O), In at 2.07 Å (6 O), In at 2.11 Å (6 O)", "moved_from_there_Å": 0.05, "initial-state_shift_in_r²SCAN_eV": 0.84, "of_which_the_change_from_the_perfect_film_eV": 1.7, "absorption_in_the_perfect_film": {"cross-section_in_Mb_at_every_0.5_eV_from_528_eV": {"r²SCAN, whole hole": "0.00 0.00 0.00 0.01 0.04 0.10 0.20 0.36 0.58 0.82 0.90 0.78 0.67 0.63 0.62 0.62 0.65 0.64 0.61 0.64 0.66 0.63 0.59 0.57 0.59 0.58 0.53 0.55 0.53 0.42 0.38 0.37 0.35 0.34 0.33 0.31 0.28 0.27 0.27 0.27 0.28", "r²SCAN, half a hole": "0.00 0.00 0.01 0.04 0.08 0.14 0.24 0.38 0.59 0.81 0.90 0.87 0.79 0.78 0.74 0.72 0.75 0.74 0.73 0.75 0.76 0.72 0.70 0.72 0.72 0.68 0.72 0.75 0.63 0.53 0.49 0.45 0.43 0.41 0.38 0.35 0.33 0.31 0.30 0.29 0.30", "LAK, whole hole": "0.00 0.00 0.00 0.01 0.04 0.10 0.21 0.37 0.58 0.81 0.89 0.78 0.68 0.62 0.60 0.61 0.64 0.62 0.59 0.61 0.64 0.61 0.56 0.55 0.57 0.55 0.50 0.52 0.52 0.42 0.38 0.37 0.35 0.34 0.33 0.30 0.28 0.26 0.26 0.26 0.28"}, "peaks_in_eV_(and_Mb)": {"r²SCAN, whole hole": "532.9 (0.90), 536.1 (0.65), 537.9 (0.66), 541.6 (0.56)", "r²SCAN, half a hole": "533.1 (0.90), 536.1 (0.76), 537.8 (0.76), 539.7 (0.73), 541.3 (0.76)", "LAK, whole hole": "532.9 (0.89), 536.0 (0.64), 538.0 (0.64), 541.7 (0.54)"}, "edge_eV": {"r²SCAN, whole hole": 531.17, "r²SCAN, half a hole": 531.04, "LAK, whole hole": 531.16}, "mean_energy_eV": {"r²SCAN, whole hole": 538.19, "r²SCAN, half a hole": 538.31, "LAK, whole hole": 538.16}}, "absorption_with_the_defect": {"cross-section_in_Mb_at_every_0.5_eV_from_528_eV": {"r²SCAN, whole hole": "0.00 0.00 0.00 0.00 0.00 0.00 0.00 0.00 0.02 0.06 0.13 0.27 0.51 0.77 0.95 1.03 1.19 1.30 1.23 1.05 0.90 0.77 0.70 0.75 0.85 0.81 0.60 0.46 0.43 0.45 0.44 0.44 0.43 0.36 0.36 0.40 0.38 0.34 0.32 0.30 0.27", "r²SCAN, half a hole": "0.00 0.00 0.00 0.00 0.00 0.00 0.00 0.02 0.04 0.09 0.16 0.28 0.45 0.65 0.77 0.80 0.86 0.95 1.04 1.13 1.08 0.93 0.85 0.90 1.13 1.21 0.95 0.74 0.67 0.62 0.62 0.60 0.49 0.44 0.46 0.47 0.45 0.43 0.39 0.35 0.31", "LAK, whole hole": "0.00 0.00 0.00 0.00 0.00 0.00 0.00 0.00 0.02 0.05 0.12 0.24 0.46 0.73 0.96 1.08 1.23 1.34 1.24 1.05 0.89 0.77 0.68 0.68 0.75 0.79 0.64 0.46 0.41 0.43 0.42 0.42 0.43 0.39 0.36 0.39 0.38 0.35 0.32 0.30 0.27"}, "peaks_in_eV_(and_Mb)": {"r²SCAN, whole hole": "536.5 (1.30), 540.1 (0.86), 545.5 (0.40)", "r²SCAN, half a hole": "537.6 (1.14), 540.3 (1.23)", "LAK, whole hole": "536.5 (1.34), 540.4 (0.79)"}, "edge_eV": {"r²SCAN, whole hole": 533.44, "r²SCAN, half a hole": 533.39, "LAK, whole hole": 533.54}, "mean_energy_eV": {"r²SCAN, whole hole": 539.19, "r²SCAN, half a hole": 539.77, "LAK, whole hole": 539.19}}, "change_from_the_perfect_film_eV": {"edge": {"r²SCAN, whole hole": 2.26, "r²SCAN, half a hole": 2.35, "LAK, whole hole": 2.38}, "mean energy": {"r²SCAN, whole hole": 0.99, "r²SCAN, half a hole": 1.46, "LAK, whole hole": 1.04}}, "run_times": ["r²SCAN ground state, with core levels and field gradients, in VASP, 2 runs (168 to 169 atoms): 720 to 733 s each on 16 vCPUs (AMD EPYC, Intel Xeon).", "r²SCAN single point with a core hole, and its absorption at that density, in VASP, 2 runs (168 to 169 atoms): 2,082 to 2,255 s each on 16 vCPUs (AMD EPYC).", "r²SCAN single point with half a core hole, and its absorption at that density, in VASP, 2 runs (168 to 169 atoms): 1,655 to 2,256 s each on 16 vCPUs (AMD EPYC, Intel Xeon).", "LAK single point with a core hole, and its absorption at that density, in VASP, 2 runs (168 to 169 atoms): 1,776 to 2,187 s each on 16 vCPUs (AMD EPYC).", "LAK ground state, with core levels and field gradients, in VASP, 2 runs (168 to 169 atoms): 557 to 756 s each on 16 vCPUs (Intel Xeon)."]}